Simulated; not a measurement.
{"formula": "Au2GaTa2Se4", "space_group": "P3m1", "property": "relaxed structure and formation energy", "method": {"name": "r²SCAN+rVV10", "program": "dft", "known_error": "On layered crystals in our tests, it missed measured formation enthalpies by 0.08 eV per atom and volumes by 1.9% on average. Its competing phases and elements may have used any of our builds. Put on one zero, their energies agreed within 0.13 meV per atom in nine of ten, but about one magnetic run in fifty ended in another state."}, "notes": ["A learned potential took the relaxation's first steps, and DFT finished it. No distortion of lower symmetry was looked for, except any that an order of spins or orbitals brings, so the crystal may be unstable against one.", "The values with spin–orbit coupling rest on a further run, with no atom moved and the spins started along c. All the others leave it out.", "The hull is built from a list of measured and predicted phases of these elements, in the same method. Most of those were relaxed by a learned potential and then loosely by DFT, which in a few left the potential's cell as it was.", "In our tests the cohesive energies of 22 transition metals missed by 0.4 eV per atom on average, and a compound carries its elements' errors in proportion.", "The states at the Fermi level are averaged over about 0.1 eV.", "A label such as Au1 counts that element's sites, in the structure's order.", "Our list of phases has no other structure of this formula, so none was compared.", "The magnetic orders were compared without spin–orbit coupling, which is strong on Ta, and can change which is lowest."], "caution": "Some of these results are doubtful; see the notes after them.", "values": {"formation_energy_eV_per_atom": -0.575, "energy_above_hull_meV_per_atom": 99, "cohesive_energy_eV_per_atom": 4.81, "band_gap_eV": 0.0, "states_at_fermi_level_per_eV_per_atom": 0.42, "unenhanced_sommerfeld_coefficient_mJ_per_K2_per_mol_of_atoms": 1.0, "density_g_per_cm3": 10.11, "volume_Å3_per_atom": 20.82, "magnetic_order": "antiferromagnetic", "kind_of_order_is_decided_in_this_method": false, "net_moment_μB_per_formula_unit": 0.0, "formation_energy_with_spin_orbit_eV_per_atom": -0.567, "band_gap_with_spin_orbit_eV": 0.0, "states_at_fermi_level_with_spin_orbit_per_eV_per_atom": 0.43, "dimensions_of_bonding": 2, "is_polar": true, "nearest_neighbours_Å": {"Au–Ga": 2.58, "Ta–Se": 2.58}, "neighbours": {"Au1": "3 Ga at 2.58 Å, 7 Au (1 at 3.35 and 6 at 3.42 Å) and 3 Se at 3.37 Å", "Au2": "3 Ga at 2.60 Å and 1 Se at 2.61 Å", "Ga": "6 Au (3 at 2.58 and 3 at 2.60 Å) [trigonal prism]", "Ta1 and Ta2": "6 Se at 2.58 to 2.60 Å and 6 Ta at 3.42 Å [TaSe₆ trigonal prism]", "Se1": "3 Ta at 2.58 Å and 1 Au at 2.61 Å", "Se2 and Se3": "3 Ta at 2.58 to 2.59 Å", "Se4": "3 Ta at 2.60 Å and 3 Au at 3.37 Å"}, "shortest_distances_of_other_pairs_Å": {"Ga–Ga": 3.42}, "lowest_mixture_of_other_formulas": [{"formula": "TaSe2", "space_group": "P6_3/mmc", "share_of_atoms": 0.667, "formation_energy_eV_per_atom": -0.938, "structure_is_from": "the Materials Project"}, {"formula": "Au3Ga2", "space_group": "Pnma", "share_of_atoms": 0.278, "formation_energy_eV_per_atom": -0.177, "structure_is_from": "Alexandria"}, {"formula": "Au", "share_of_atoms": 0.056}], "energy_above_that_mixture_meV_per_atom": 99}, "structure": {"cell": {"a": 3.419, "c": 18.513}, "sites": [["Au", "1a", 0, 0, 0], ["Au", "1a", 0, 0, 0.1812], ["Ga", "1b", "1/3", "2/3", 0.0899], ["Ta", "1a", 0, 0, 0.7612], ["Ta", "1b", "1/3", "2/3", 0.4122], ["Se", "1a", 0, 0, 0.3223], ["Se", "1a", 0, 0, 0.5016], ["Se", "1b", "1/3", "2/3", 0.671], ["Se", "1b", "1/3", "2/3", 0.8524]], "relaxed_in": "r²SCAN+rVV10", "before_relaxation": {"source": "a calculated one from the Alexandria database", "space_group": "P3m1", "cell": {"a": 3.443, "c": 19.424}, "sites": [["Au", "1a", 0, 0, 0], ["Au", "1a", 0, 0, 0.1787], ["Ga", "1b", "1/3", "2/3", 0.0887], ["Ta", "1a", 0, 0, 0.7625], ["Ta", "1b", "1/3", "2/3", 0.4018], ["Se", "1a", 0, 0, 0.3154], ["Se", "1a", 0, 0, 0.4885], ["Se", "1b", "1/3", "2/3", 0.6757], ["Se", "1b", "1/3", "2/3", 0.85]]}}, "notes_on_the_results": {"notes": ["Through its 3 Se, Au1 shares a face with 1 Ta, and corners with 6 Au (Au–Se–Au 61°) and 6 Ta. Through its 1 Se, Au2 shares corners with 3 Ta. Through its 6 Se, Ta1 shares a face with 1 Au, edges with 6 Ta, and corners with 6 Au. Through its 6 Se, Ta2 shares edges with 6 Ta, and corners with 3 Au. That count leaves out Ga.", "The strongest bonds, judged by their lengths, form layers, and the shortest contact between those is Se–Se at 3.71 Å.", "The formation energy is relative to fcc Au, α-Ga, bcc Ta and trigonal Se.", "The magnetic order is undecided, since the lowest states are too close to rank with confidence. DFT often gives a metal weak moments that the real one lacks, so this one's may not be real.", "Spin–orbit coupling takes its largest spin moment from 0.34 to 0.23 μB."]}, "run_times": {"relaxation_and_ground_state": ["The learned potential PET-MAD, first guess at the structure, which DFT may not use (9 atoms): 13 s on 4 vCPUs (AMD EPYC).", "r²SCAN+rVV10 single point, 5 runs (9 atoms): from 14 s (200 k-points, light settings) to 44 s (200 k-points, spin-polarised, light settings) on 4 vCPUs (AMD EPYC), summing to 2.2 min.", "r²SCAN+rVV10 single point, 10 runs (spin-polarised, light settings): from 10 s (9 atoms, 144 k-points) to 62 s (18 atoms, 100 k-points) on 16 vCPUs (AMD EPYC), summing to 4.8 min.", "r²SCAN+rVV10 relaxation, 4 runs (spin-polarised): from 29 s (9 atoms, 242 k-points, 6 steps) to 93 s (18 atoms, 450 k-points, 5 steps) on 16 vCPUs (AMD EPYC), summing to 3.4 min.", "r²SCAN+rVV10 single point with band energies (18 atoms, 450 k-points, bands at 90 k-points, spin-polarised): 1.8 min on 16 vCPUs (AMD EPYC).", "r²SCAN+rVV10 single point with density of states (18 atoms, 81 k-points, 648-point k-mesh for the density of states, spin-polarised): 48 s on 16 vCPUs (Intel Xeon).", "r²SCAN+rVV10+SOC single point with density of states (18 atoms, 81 k-points, 648-point k-mesh for the density of states): 3.2 min on 16 vCPUs (AMD EPYC).", "Together these used 3.9 vCPU-hours."]}}